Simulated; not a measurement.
{"formula": "BiInS2", "space_group": "R-3m", "property": "relaxed structure and formation energy", "method": {"name": "r²SCAN+rVV10", "program": "our DFT code", "known_error": "On compounds with a large volume per atom in our tests, it missed measured formation enthalpies by 0.06 eV per atom and volumes by 1.7% on average. Its competing phases and elements may have used any of our builds. Put on one zero, their energies agreed within 0.13 meV per atom in nine of ten, but about one magnetic run in fifty ended in another state."}, "notes": ["The values with spin–orbit coupling rest on a further run, with no atom moved. All the others leave it out. In our tests on six compounds, our DFT code and VASP differed by 0.01 eV per atom on average in the coupling's effect on the formation energy.", "The hull is built from a list of measured and predicted phases of these elements, in the same method. Most of those were relaxed by a learned potential and then loosely by DFT, which in a few left the potential's cell as it was.", "Without spin–orbit coupling, which lowers free atoms of Tl, Pb, Bi and Po, the cohesive energy is too high.", "The states at the Fermi level are averaged over about 0.1 eV.", "The formation energy is relative to rhombohedral Bi, fcc In and orthorhombic S₈."], "caution": "Some of these results are doubtful; see the notes after them.", "values": {"formation_energy_eV_per_atom": -0.552, "energy_above_hull_meV_per_atom": 30, "cohesive_energy_eV_per_atom": 3.39, "band_gap_eV": 0.0, "states_at_fermi_level_per_eV_per_atom": 0.13, "unenhanced_sommerfeld_coefficient_mJ_per_K2_per_mol_of_atoms": 0.31, "density_g_per_cm3": 6.35, "volume_Å3_per_atom": 25.36, "magnetic_order": "none", "formation_energy_with_spin_orbit_eV_per_atom": -0.536, "band_gap_with_spin_orbit_eV": 0.0, "states_at_fermi_level_with_spin_orbit_per_eV_per_atom": 0.15, "dimensions_of_bonding": 3, "is_polar": false, "nearest_neighbours_Å": {"In–S": 2.6, "Bi–S": 2.76}, "neighbours": {"Bi": "2 S at 2.76 Å (180° apart)", "In": "6 S at 2.60 Å [InS₆ octahedron]", "S": "3 In at 2.60 Å and 1 Bi at 2.76 Å"}, "shortest_distances_of_other_pairs_Å": {"Bi–Bi": 3.73, "In–In": 3.73}, "lowest_mixture_of_other_formulas": [{"formula": "Bi3In4S10", "space_group": "P1", "share_of_atoms": 0.531, "formation_energy_eV_per_atom": -0.64, "structure_is_from": "the Materials Project"}, {"formula": "In2S3", "space_group": "I4_1/amd", "share_of_atoms": 0.312, "formation_energy_eV_per_atom": -0.772, "structure_is_from": "the Materials Project"}, {"formula": "Bi", "share_of_atoms": 0.156}], "energy_above_that_mixture_meV_per_atom": 30}, "structure": {"cell": {"a": 3.726, "c": 25.308}, "sites": [["Bi", "3a", 0, 0, 0], ["In", "3b", 0, 0, 0.5], ["S", "6c", 0, 0, 0.109]], "relaxed_in": "r²SCAN+rVV10", "before_relaxation": {"source": "a calculated one from the Alexandria database", "space_group": "R-3m", "cell": {"a": 3.783, "c": 25.474}, "sites": [["Bi", "3a", 0, 0, 0], ["In", "3b", 0, 0, 0.5], ["S", "6c", 0, 0, 0.1092]]}}, "notes_on_the_results": {"notes": ["A learned potential took the relaxation's first steps, and DFT finished it. Its relaxation looked for no distortion of lower symmetry, except any that an order of spins or orbitals brings. A separate calculation of its harmonic phonons, in the same method, gave an imaginary mode. That may mean that the crystal would distort at 0 K, but in a metal or a magnet it can also be only an error of that calculation. These values are for the structure as given.", "Through its 6 S, In shares edges with 6 In. That count leaves out Bi.", "Another structure of this formula, one from Alexandria in space group P2_1/m, is level with the crystal, and its volume is about 4% larger.", "No moments survive from a start with parallel spins."]}, "run_times": {"relaxation_and_ground_state": ["The learned potential PET-MAD, first guess at the structure, which DFT may not use (4 atoms): 12 s on 4 vCPUs (AMD EPYC).", "Our DFT code, r²SCAN+rVV10 single point, 3 runs (4 atoms): from 6 s (100 k-points, spin-polarised) to 8 s (432 k-points, spin-polarised, light settings) on 4 vCPUs (AMD EPYC), summing to 20 s.", "Our DFT code, r²SCAN+rVV10 relaxation (4 atoms, 432 k-points, 6 steps): 11 s on 4 vCPUs (AMD EPYC).", "Our DFT code, r²SCAN+rVV10 relaxation (4 atoms, 2,700 k-points, 4 steps): 8 s on 16 vCPUs (AMD EPYC).", "Our DFT code, r²SCAN+rVV10 single point with band energies (4 atoms, 512 k-points, bands at 267 k-points): 13 s on 4 vCPUs (AMD EPYC).", "Our DFT code, r²SCAN+rVV10 single point with density of states (4 atoms, 1,728 k-points): 9 s on 16 vCPUs (AMD EPYC).", "Our DFT code, r²SCAN+rVV10+SOC single point with density of states (4 atoms, 1,728 k-points): 17 s on 16 vCPUs (AMD EPYC).", "Together these used 13 vCPU-minutes."]}}